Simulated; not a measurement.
{"formula": "Zn4P6N12S", "space_group": "I-43m", "property": "lattice thermal conductivity", "of": {"temperature_K": 300}, "method": {"name": "the phonons' Boltzmann equation with three-phonon, four-phonon and isotope scattering, and wave-like tunnelling between branches, on forces from r²SCAN", "program": "The DFT code, phono3py 4.13 and FourPhonon 1.3, with our own scripts for the force constants and the isotopes' scattering", "known_error": "In our test of r²SCAN near 300 K on 44 crystals that are bonded in three dimensions, it lay typically 13% above single crystals' measured values and 50% above polycrystals', and one in ten was off by a factor of 2. Our tests used an earlier version of our scripts."}, "notes": ["The crystal is taken as perfectly ordered, and any mixing of its elements on one kind of site, as in a solid solution, would usually lower the conductivity, and greatly if their masses differ widely.", "The conductivity is a mean over directions, for the perfect lattice as it is at 0 K, whether or not that survives to this temperature.", "The force constants were fitted to the forces in 48 randomly displaced supercells, with Born charges found by perturbation theory with r²SCAN.", "The strongest bonds set the cubic forces' share, which says little of a loosely held atom.", "The carriers' medians are weighted by the heat that each mode carries, and that of the free path needn't be the product of the other two. These medians follow whichever modes still carry the heat, so more scattering can raise them.", "Branches are counted from the lowest at each wavevector.", "The phonons' mesh has 343 wavevectors, and a listed mode's share of the heat is that of all its equivalent wavevectors together. The modes nearest Γ also stand for the longer waves that the mesh misses, so their shares, and those of the lowest frequencies, depend on the mesh.", "Tunnelling between branches is in the conductivity, and is left out of the shares of the heat and of the medians.", "The grains' walls are taken to scatter every phonon.", "Wavevectors q are in the reciprocal axes of the conventional cell.", "The remaining notes are on the crystal's structure and ground state.", "The gap in r²SCAN is typically 20 to 30% too narrow, by our tests."], "structure": {"cell": {"a": 8.176}, "sites": [["Zn", "8c", 0.1658, 0.1658, 0.1658], ["P", "12d", 0.25, 0.5, 0], ["N", "24g", 0.1401, 0.1401, 0.41], ["S", "2a", 0, 0, 0]], "relaxed_in": "r²SCAN", "starting_structure": "a calculated one from the Materials Project"}, "values": {"conductivity_W_per_m_K": 29, "isotopically_pure_conductivity_W_per_m_K": 30, "conductivity_in_100_nm_grains_W_per_m_K": 7.7, "frequency_below_which_heat_is_carried_in_100_nm_grains_cm-1": {"50%": 94, "90%": 433}, "percent_of_heat_by_the_lowest_three_branches_in_100_nm_grains": 62, "lattice_thermal_diffusivity_mm2_per_s": 14, "isochoric_heat_capacity_MJ_per_m3_K": 2.08, "heat_carriers": {"median_free_path_nm": null, "median_speed_km_per_s": 4.1, "median_lifetime_ps": null, "percent_of_heat_capacity_that_carries_half_the_heat": null}, "frequency_below_which_heat_is_carried_cm-1": {"50%": 63, "90%": 132}, "percent_of_heat_by_frequency_cm-1": {"0 to 50": 34, "50 to 100": 52, "100 to 150": 6, "150 to 200": 1, "200 to 250": 2, "250 to 300": 1, "300 to 350": 1, "over 350": 4}, "percent_of_heat_by_branch": {"1": 41, "2": 29, "3": 19, "4": 1, "5": 0, "6": 1, "7 to 69": 9}, "modes_that_carry_the_most_heat": [{"branch": 1, "at": "q = (1/7, 1/7, 0)", "equivalent_wavevectors": 12, "frequency_cm-1": 34, "speed_km_per_s": 4.1, "lifetime_ps": null, "percent_of_heat": null}, {"branch": 3, "at": "q = (1/7, 1/7, 0)", "equivalent_wavevectors": 12, "frequency_cm-1": 70, "speed_km_per_s": 8.2, "lifetime_ps": null, "percent_of_heat": null}, {"branch": 2, "at": "q = (1/7, 1/7, 0)", "equivalent_wavevectors": 12, "frequency_cm-1": 42, "speed_km_per_s": 4.9, "lifetime_ps": null, "percent_of_heat": null}, {"branch": 1, "at": "q = (2/7, 1/7, 1/7)", "equivalent_wavevectors": 24, "frequency_cm-1": 62, "speed_km_per_s": 4.0, "lifetime_ps": null, "percent_of_heat": null}, {"branch": 2, "at": "q = (2/7, 1/7, 1/7)", "equivalent_wavevectors": 24, "frequency_cm-1": 66, "speed_km_per_s": 4.2, "lifetime_ps": null, "percent_of_heat": null}, {"branch": 2, "at": "q = (2/7, 0, 0)", "equivalent_wavevectors": 6, "frequency_cm-1": 58, "speed_km_per_s": 4.6, "lifetime_ps": null, "percent_of_heat": null}, {"branch": 1, "at": "q = (2/7, 0, 0)", "equivalent_wavevectors": 6, "frequency_cm-1": 58, "speed_km_per_s": 4.6, "lifetime_ps": null, "percent_of_heat": null}, {"branch": 1, "at": "q = (2/7, 2/7, 0)", "equivalent_wavevectors": 12, "frequency_cm-1": 66, "speed_km_per_s": 3.7, "lifetime_ps": null, "percent_of_heat": null}], "heat_capacity_weighted_anharmonic_linewidth_percent_of_frequency": 0.78, "cubic_forces_at_classical_thermal_displacements_percent_of_harmonic": 12, "four_phonon_percent_of_heat_carrying_phonons_scattering": 4, "tunnelling_percent_of_conductivity": 1}, "ground_state": {"method": "r²SCAN", "program": "dft", "energy_above_hull_meV_per_atom": 0, "magnetic_order": "none"}, "notes_on_the_results": {"notes": ["The isotopes' scattering is by Tamura's formula, with each atom's density of modes from our own sum over 14,492 wavevectors, in place of phono3py's widths. The Boltzmann equation's time includes two further solutions that were made as checks.", "The conductivity may not be converged, since in the relaxation-time approximation it changes by 15% between a coarser mesh of phonons and this one.", "In a piezoelectric crystal single modes' lifetimes are sensitive to the dynamical quadrupoles, which are left out. So the listed modes have no lifetimes or shares of the heat, and only the speed is given for the carriers.", "The conductivity would be 5% higher without four-phonon scattering, and unchanged in the relaxation-time approximation.", "Our own correction for the longest sound waves, which phono3py's mesh samples poorly, gives 24% of the conductivity.", "Tunnelling isn't calculated again for the mean values without four-phonon scattering, with one isotope of each element and in grains, but is held at 0.35 W/(m K).", "By the fitted force constants, the lowest optical mode at Γ is 138 cm⁻¹, with 84% of its kinetic energy on Zn; and the lowest mode of the waves that double the cell, at N, is 101 cm⁻¹, moving the atoms mostly across the wavevector, with 51% of its kinetic energy on Zn, 27% on P and 23% on N.", "A separate calculation of its harmonic spectrum, by frozen waves, found no imaginary mode at its own wavevectors."]}, "run_times": {"this_property": ["Drawing of randomly displaced supercells: 2 s on 4 vCPUs (AMD EPYC).", "r²SCAN single point, 44 runs: from 10 s (69 atoms, 2×2×2 k-mesh) to 28 s (115 atoms, 9 k-points) on 16 vCPUs (AMD EPYC), summing to 11 min.", "r²SCAN single point, 8 runs: from 15 s to 22 s (both of those: 69 atoms, 4 k-points) on 4 vCPUs (AMD EPYC), summing to 2.6 min.", "r²SCAN DFPT permittivity and Born charges with their ground state (23 atoms, 32 k-points, further k-points of its own for the field's response): 13 s on 16 vCPUs (AMD EPYC).", "phono3py and FourPhonon, phonon Boltzmann transport with three-phonon scattering and randomly sampled four-phonon processes, after a fit of force constants to given forces (23 atoms, 343 three-phonon q-points): 3.5 min on 16 vCPUs (Intel Xeon).", "Together these used 4.0 vCPU-hours."]}}